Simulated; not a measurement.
{"formula": "CoTi(SO4)3", "space_group": "Cc", "property": "refractive index and optical absorption", "method": {"name": "r²SCAN+U by independent particles, moved to HSE06's gap, without excitons, local fields, phonons or spin–orbit coupling", "program": "dft", "known_error": "We have no test on magnets, and in our tests on 54 other crystals with direct gaps over 1.2 eV, it missed the refractive index measured below the gap by 3% on average."}, "notes": ["In a magnet one shift for all transitions is crude, and those within an ion's own shell, which colour many such crystals, are missing.", "The onsets share the error of HSE06's gap. In our tests on 44 magnetic insulators of 3d metals, HSE06 missed the measured gap, mostly an edge of absorption, by 0.7 eV on average, and was usually too wide.", "Coordinates of k are in the reciprocal axes of the conventional cell.", "The remaining notes are on the crystal's structure and ground state.", "In our tests on oxides, the gap in r²SCAN with a U missed measured ones by 0.5 eV on average, and was about as often too wide as too narrow.", "r²SCAN+U can choose the wrong magnetic order, or give one to a crystal that really has none.", "With a U, an order of the d orbitals can distort a crystal far more than it really does."], "values": {"refractive_index_at_long_wavelengths": 1.77, "electronic_permittivity": 3.12, "refractive_index_at_589_nm": 1.83, "refractive_index_at_589_nm_by_polarisation": {"along a": 1.82, "along b": 1.83, "perpendicular to the ab plane": 1.84}, "birefringence_at_long_wavelengths": 0.012, "birefringence_at_589_nm": 0.017, "abbe_number": 14, "onset_of_direct_absorption_at_1_per_μm_eV": 3.05, "onset_above_band_gap_eV": 0.05, "onset_of_direct_absorption_at_10_per_μm_eV": 4.04, "direct_absorption_at_589_nm_per_μm": 0, "efficiency_of_an_ideal_solar_cell_0.5_μm_thick_by_direct_absorption_percent": 3.3}, "structure": {"cell": {"a": 14.336, "b": 8.211, "c": 9.217, "beta": 121.42}, "sites": [["Co", "4a", 0, 0.2469, 0], ["Ti", "4a", 0.1959, 0.2499, 0.5853], ["S", "4a", 0.1009, 0.0404, 0.7925], ["S", "4a", 0.2399, 0.3956, 0.2905], ["S", "4a", 0.452, 0.1109, 0.7898], ["O", "4a", 0.0155, 0.06, 0.1607], ["O", "4a", 0.0395, 0.2932, 0.4375], ["O", "4a", 0.0566, 0.1707, 0.8436], ["O", "4a", 0.1673, 0.2804, 0.1617], ["O", "4a", 0.1702, 0.1106, 0.7302], ["O", "4a", 0.1797, 0.0617, 0.4431], ["O", "4a", 0.2076, 0.434, 0.725], ["O", "4a", 0.2263, 0.3896, 0.4417], ["O", "4a", 0.3507, 0.21, 0.7322], ["O", "4a", 0.3526, 0.369, 0.3412], ["O", "4a", 0.439, 0.0476, 0.3439], ["O", "4a", 0.474, 0.1008, 0.6534]], "relaxed_in": "r²SCAN+U (U = 2.3 eV on Co and 1.4 eV on Ti)", "starting_structure": "a guess, made by putting other elements into another crystal's structure, and relaxing or resizing it with learned potentials"}, "ground_state": {"method": "r²SCAN+U", "program": "dft", "energy_above_hull_meV_per_atom": 0, "magnetic_order": "antiferromagnetic"}, "notes_on_the_results": {"notes": ["Every transition is moved up by 0.76 eV, which makes the least direct gap 3.03 eV, as in HSE06. The band gap in HSE06 is 3.00 eV, and without phonons nothing is absorbed between the two.", "The transition across r²SCAN+U's least direct gap, at the zone-boundary point k = (1, 0, 0), is weak: its Kane energy 2|p|²/m is 0.02 eV, as a mean over polarisations. The first transition at that point whose mean Kane energy is 1 eV or more lies 1.45 eV higher.", "The polarisations' onsets lie close together: their spread, from where one reaches 1 per μm to where all do, is 0.03 eV.", "Up to 10 eV, the mean ε₂, smoothed, has peaks of 0.52 at 3.2 eV, 4.0 at 4.4 eV, 1.4 at 6.6 eV and 1.2 at 7.9 eV.", "Sunlight (AM1.5G) offers 1.8 mA/cm² above the band gap of 3.00 eV, of which a film 500 nm thick on a mirror, with no reflection at its front, absorbs 1.4. With only the radiative loss of a perfect absorber with that gap, a film's efficiency would be 3.3%.", "The remaining notes are on the crystal's structure and ground state.", "The crystal's relaxation began in space group R3c with 34 atoms in the primitive cell, and didn't keep that symmetry."]}, "run_times": {"this_property": ["HSE06 single point with band energies (34 atoms, 16 k-points, bands at 5 k-points, spin-polarised): 3.9 min on 16 vCPUs (AMD EPYC).", "r²SCAN+U single point with independent-particle optics, 2 runs (34 atoms, 96 k-points, spin-polarised): 5.4 min (1 k-point for the optics, 68 empty bands) and 96 min (120 empty bands) on 16 vCPUs (AMD EPYC).", "Together these used 28 vCPU-hours."]}}